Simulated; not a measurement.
{"formula": "Sr4HfTi3O12", "space_group": "Cmmm", "property": "Seebeck coefficient against doping and temperature", "of": {"carriers": "electrons"}, "method": {"name": "Boltzmann equation at a constant relaxation time, on r²SCAN's bands with spin–orbit coupling", "program": "The DFT code and BoltzTraP2 26.3.1", "known_error": "In our only tests with gaps over 1 eV in r²SCAN, on three oxides and TiCoSb, whose gaps reach 2.2 eV, it fell short of all 14 measured coefficients, typically by a third."}, "notes": ["BoltzTraP2 interpolated the bands from 240 k-points that symmetry leaves distinct, and misses further points near the edges by about 2 meV.", "Each mass is that of one parabolic band with as many electrons and the same conductivity or Seebeck coefficient.", "While one sign of carrier conducts, the coefficient depends on how the relaxation time changes with energy, and not on its length. The second set of values has scattering in proportion to the density of states, which in doped crystals missed measurements by more, nearly always falling short, and sometimes had the wrong sign.", "Doping only moves the Fermi level in the static crystal's bands, which is crude at 10²¹ per cm³. Phonon drag and polarons are left out, and whether the crystal can be so doped or so heated isn't calculated.", "The remaining notes are on the crystal's structure and ground state.", "The gap in r²SCAN is typically 20 to 30% too narrow, by our tests."], "caution": "Some of these results are doubtful; see the notes after them.", "values": {"net_doping_per_cm3": [1e+18, 1e+19, 1e+20, 1e+21], "seebeck_coefficient_microvolt_per_K": {"300 K": [-529, -330, -136, -39], "600 K": [-593, -395, -199, -77], "900 K": [-645, -447, -253, -114]}, "seebeck_coefficient_with_scattering_by_density_of_states_microvolt_per_K": {"300 K": [-518, -321, -130, 27], "600 K": [-575, -377, -178, 11], "900 K": [-604, -406, -206, -21]}, "seebeck_coefficient_by_axis_microvolt_per_K": {"a": {"300 K": [-529, -330, -136, -20], "600 K": [-590, -392, -195, -53], "900 K": [-634, -435, -239, -93]}, "b": {"300 K": [-474, -286, -205, -151], "600 K": [-1001, -803, -592, -197], "900 K": [-926, -726, -513, -217]}, "c": {"300 K": [-529, -330, -136, -36], "600 K": [-593, -394, -199, -73], "900 K": [-642, -444, -250, -107]}}, "conductivity_over_relaxation_time_1e18_per_ohm_m_s": {"300 K": [0.039, 0.39, 3.8, 29], "600 K": [0.037, 0.37, 3.7, 29], "900 K": [0.035, 0.35, 3.4, 28]}, "conductivity_over_relaxation_time_by_axis_1e18_per_ohm_m_s": {"a": {"300 K": [0.059, 0.59, 5.8, 37], "600 K": [0.056, 0.56, 5.5, 36], "900 K": [0.051, 0.5, 4.9, 34]}, "b": {"300 K": [7.6e-05, 0.00071, 0.0042, 7.8], "600 K": [0.00052, 0.0053, 0.073, 8.7], "900 K": [0.0025, 0.025, 0.3, 9.4]}, "c": {"300 K": [0.058, 0.58, 5.7, 43], "600 K": [0.055, 0.55, 5.4, 42], "900 K": [0.051, 0.51, 5.0, 39]}}, "fermi_level_above_the_conduction_band_bottom_eV": {"300 K": [-0.1, -0.04, 0.04, 0.3], "600 K": [-0.25, -0.13, 0.01, 0.28], "900 K": [-0.41, -0.23, -0.04, 0.25]}, "conductivity_mass_in_electron_masses": {"300 K": [0.72, 0.72, 0.74, 0.96], "600 K": [0.76, 0.76, 0.77, 0.98], "900 K": [0.81, 0.81, 0.83, 1.0]}, "seebeck_mass_in_electron_masses": {"300 K": [1.3, 1.3, 1.1, 1.3], "600 K": [1.1, 1.1, 1.0, 1.3], "900 K": [1.1, 1.1, 1.1, 1.4]}, "highest_power_factor_over_relaxation_time_1e10_W_per_m_K2_s": {"300 K": 7.3, "600 K": 17, "900 K": 36}, "doping_at_that_power_factor_per_cm3": {"300 K": 7e+19, "600 K": 1e+21, "900 K": 1e+21}, "seebeck_coefficient_at_that_power_factor_microvolt_per_K": {"300 K": -167, "600 K": -77, "900 K": -114}, "with_a_coefficient_of_at_least_100_microvolt_per_K": {"highest_power_factor_over_relaxation_time_1e10_W_per_m_K2_s": {"600 K": 15}, "doping_at_that_power_factor_per_cm3": {"600 K": 2e+20}, "seebeck_coefficient_at_that_power_factor_microvolt_per_K": {"600 K": -162}}, "gap_of_these_bands_eV": 2.29}, "structure": {"cell": {"a": 7.921, "b": 15.817, "c": 3.978}, "sites": [["Sr", "8p", 0.2419, 0.1278, 0], ["Hf", "2c", 0.5, 0, 0.5], ["Ti", "2d", 0, 0, 0.5], ["Ti", "4j", 0, 0.2493, 0.5], ["O", "2a", 0, 0, 0], ["O", "2b", 0.5, 0, 0], ["O", "4f", 0.25, 0.25, 0.5], ["O", "4h", 0.2417, 0, 0.5], ["O", "4i", 0, 0.2466, 0], ["O", "4j", 0, 0.1249, 0.5], ["O", "4j", 0, 0.3696, 0.5]], "relaxed_in": "r²SCAN", "starting_structure": "a calculated one from the Materials Project"}, "ground_state": {"method": "r²SCAN", "program": "dft", "energy_above_hull_meV_per_atom": 22, "magnetic_order": "none"}, "notes_on_the_results": {"notes": ["The bands have a gap of 2.29 eV, against a gap of 2.30 eV without spin–orbit coupling.", "Within 0.3 eV of their bottom, the conduction bands have minima at Γ (one valley), at Γ (one valley, 0.24 eV higher) and at Γ (one valley, 0.29 eV higher).", "The values without an axis are for grains of all orientations side by side. It can conduct under 5% as well along b as it does at best, so the coefficient there is of little use.", "The highest power factor is sought among the dopings of 10¹⁷ to 10²¹ per cm³ that give the coefficient the carriers' own sign, and leave the Fermi level within 0.5 eV of the gap. At 600 and 900 K it is still rising at one of those limits. At 600 K its coefficient is under 100 μV/K in size, so the carriers' own conduction of heat would leave a poor thermoelectric."]}, "run_times": {"this_property": ["r²SCAN+SOC single point with band energies, 3 runs (20 atoms, 32 k-points): from 25 s (bands at 36 k-points) to 84 s (bands at 173 k-points) on 16 vCPUs (Intel Xeon), summing to 2.5 min.", "BoltzTraP2, band interpolation and Boltzmann transport (20 atoms, 16 bands, 240 irreducible k-points): 5 s on 4 vCPUs (Intel Xeon).", "BoltzTraP2, band interpolation and search for valleys (20 atoms, 16 bands, 240 irreducible k-points): 2 s on 4 vCPUs (Intel Xeon).", "Together these used 41 vCPU-minutes."]}}